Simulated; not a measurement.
{"formula": "BaSrHfZrO6", "space_group": "F-43m", "property": "band gap under pressure", "method": {"name": "r²SCAN, from cells of slightly less and more volume with the shape and atoms relaxed, at 0 K", "program": "dft", "known_error": "In our tests of r²SCAN on nine mostly stiff crystals without moments, the gap's dE/d ln V was on average 1.0 eV from the measured one and its dE/dP 7 meV per GPa, though a soft crystal's error per GPa can be many times that."}, "notes": ["The slopes leave out spin–orbit coupling, which can change them.", "The remaining notes are on the crystal's structure and ground state.", "The gap in r²SCAN is typically 20 to 30% too narrow, by our tests."], "caution": "The crystal's structure or ground state is in some doubt; see the notes after the results.", "values": {"gap_slope_with_pressure_meV_per_GPa": 14.8, "gap_slope_with_log_volume_eV": -2.5, "least_direct_gap_slope_with_log_volume_eV": -2.5, "hydrostatic_bulk_modulus_GPa": 169}, "structure": {"cell": {"a": 8.326}, "sites": [["Ba", "4a", 0, 0, 0], ["Sr", "4b", 0.5, 0.5, 0.5], ["Hf", "4c", 0.25, 0.25, 0.25], ["Zr", "4d", 0.75, 0.75, 0.75], ["O", "24g", 0.0009, 0.25, 0.25]], "relaxed_in": "r²SCAN", "starting_structure": "a calculated one from the Materials Project"}, "ground_state": {"method": "r²SCAN", "program": "dft", "energy_above_hull_meV_per_atom": 26, "band_gap_eV": 4.02, "band_gap_with_spin_orbit_eV": 3.97, "magnetic_order": "none"}, "notes_on_the_results": {"notes": ["With 2% less and more volume (steps of 0.02 in ln V), and the shape and atoms relaxed, the pressure changes by +3.52 and −3.23 GPa, which is a bulk modulus of 169 GPa.", "The r²SCAN gap changes by +49 meV when squeezed and by −51 meV when stretched, so dE/d ln V is −2.50 eV and dE/dP is 14.8 meV per GPa.", "The gap stays direct, so the least direct gap has nearly the same slope.", "The remaining notes are on the crystal's structure and ground state.", "Another structure of this formula, one from the Materials Project in space group P2_1, lies 14 meV per atom below the crystal."]}, "run_times": {"this_property": ["r²SCAN relaxation in a fixed cell, 3 runs (10 atoms, 7×7×7 k-mesh): from 8 s (1 step) to 15 s (3 steps) on 4 vCPUs (AMD EPYC), summing to 36 s.", "r²SCAN single point with band energies, 3 runs (10 atoms, 4×4×4 k-mesh, bands at 22 k-points): 7 to 9 s each on 4 vCPUs (AMD EPYC), summing to 24 s.", "Together these used 4.0 vCPU-minutes."]}}